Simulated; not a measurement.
{"formula": "Zr5Rh6In", "space_group": "Immm", "property": "plasma frequency and Fermi velocity", "method": {"name": "r²SCAN", "program": "The DFT code and BoltzTraP2 26.3.1", "known_error": "In our tests on 28 metals, its plasma frequencies missed the measured ones by 13% in the median and were mostly too high, most of all in the magnets Fe and FeSn, at 1.7 and 2.6 times the measured."}, "notes": ["BoltzTraP2 interpolated the bands from 6344 irreducible k-points. The sums over the Fermi surface are at 300 K, without spin–orbit coupling. The plasma frequency is Drude's, unscreened. All electrons are taken to have one mean free path λ, which isn't calculated. Correlations that make electrons heavier are left out."], "values": {"plasma_frequency_eV": 3.17, "rms_fermi_velocity_1e5_m_per_s": 3.19, "resistivity_times_mean_free_path_1e-16_ohm_m2": 17.0, "lowest_plasma_frequency_eV": 2.49, "highest_plasma_frequency_eV": 4.14, "resistivity_times_mean_free_path_along_best_axis_1e-16_ohm_m2": 10.9, "resistivity_times_mean_free_path_along_worst_axis_1e-16_ohm_m2": 23.7}, "structure": {"cell": {"a": 4.698, "b": 6.276, "c": 14.261}, "sites": [["Zr", "2a", 0, 0, 0], ["Zr", "4i", 0, 0, 0.3402], ["Zr", "4j", 0.5, 0, 0.1653], ["Rh", "4h", 0, 0.2625, 0.5], ["Rh", "8l", 0, 0.2477, 0.1753], ["In", "2d", 0.5, 0, 0.5]], "relaxed_in": "r²SCAN", "starting_structure": "a calculated one from the Alexandria database"}, "ground_state": {"method": "r²SCAN", "program": "dft", "energy_above_hull_meV_per_atom": 59, "magnetic_order": "none"}, "notes_on_the_results": {"notes": ["The plasma frequency is 4.14 eV along a, 2.61 along c and 2.49 along b, with a root mean square of 3.17. On their own k-mesh, these sums have 0.66 states per eV and atom at the Fermi level.", "The resistivity times λ is 10.9 × 10⁻¹⁶ Ω m² along a, 23.6 along b and 23.7 along c, with a harmonic mean of 17.0.", "The remaining notes are on the crystal's structure and ground state.", "The crystal's relaxation began in space group C2/m with 12 atoms in the primitive cell, and ended within 0.03 Å of the higher symmetry of space group Immm."]}, "run_times": {"this_property": ["r²SCAN single point with band energies, 17 runs (12 atoms, 224 k-points): from 13 s (bands at 114 k-points) to 2.4 min (bands at 763 k-points) on 16 vCPUs, summing to 12 min.", "BoltzTraP2, band interpolation and Boltzmann transport, 4 runs (12 atoms): from 4 s (9 bands, 114 irreducible k-points) to 23 s (10 bands, 2,146 irreducible k-points) on 4 vCPUs (AMD EPYC), summing to 38 s.", "BoltzTraP2, band interpolation and Boltzmann transport (12 atoms, 10 bands, 6,344 irreducible k-points): 97 s on 32 vCPUs (AMD EPYC).", "Together these used 4.0 vCPU-hours."]}}